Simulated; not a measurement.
{"formula": "BiNb3O9", "space_group": "P2_1/m", "property": "vacancy", "of": {"defect": "O vacancy", "charge": 0}, "method": {"name": "r²SCAN supercell, relaxed in a fixed cell", "program": "dft", "known_error": "In 25 pure metals the vacancy's energy was 0.3 eV from the measured one on average and up to 1.1 eV off, and O's in twelve oxides 0.8 eV and up to 1.9; no alloy or metallic compound was checked, and of magnetic compounds only two oxides, whose O vacancies were 0.3 and 0.9 eV too high."}, "notes": ["Only the neutral defect was calculated, though in a crystal with a gap a charged one may cost less.", "An element's sites are numbered in the order in which the structure lists them.", "The values leave out spin–orbit coupling."], "structure": {"cell": {"a": 5.379, "b": 7.533, "c": 8.259, "beta": 92.17}, "sites": [["Bi", "2e", 0.0384, 0.25, 0.4396], ["Nb", "2a", 0, 0, 0], ["Nb", "4f", 0.4756, 0.0073, 0.701], ["O", "2e", 0.0887, 0.25, 0.9833], ["O", "2e", 0.3471, 0.25, 0.6593], ["O", "2e", 0.4348, 0.25, 0.3108], ["O", "4f", 0.1556, 0.5569, 0.7885], ["O", "4f", 0.2651, 0.5386, 0.4662], ["O", "4f", 0.3201, 0.552, 0.1214]], "relaxed_in": "r²SCAN", "starting_structure": "a calculated one from the Alexandria database"}, "values": {"formation_energy_with_its_atom_put_in_its_element_eV": null, "element_as": null, "change_of_net_moment_muB": null}, "ground_state": {"method": "r²SCAN", "program": "dft", "energy_above_hull_meV_per_atom": 13, "magnetic_order": "none"}, "notes_on_the_results": {"notes": ["Its energy isn't settled. The crystal itself has a lower form, into which the defect lets it relax. With the atom put back, the supercell of 104 atoms relaxes to 5 meV per atom under the crystal, or 0.53 eV in all. There Nb has moved furthest, by 0.22 Å, and to within 0.1 Å the space group is P2_1. In a supercell of 104 atoms that repeats every 11.2 Å, the calculation gave 4.70 eV for the vacancy on O5, against O₂ molecules. The vacancy is set against the supercell relaxed without it, which lies 0.53 eV under the undistorted crystal. A lone vacancy's energy in this crystal may be very different, so nothing here counts as a value. A learned potential (PET-OMat) gave DFT its first guess.", "The remaining notes are on the crystal's structure and ground state.", "Without spin–orbit coupling, a wide gap in r²SCAN of an oxide of Bi is typically within about 10% of the measured edge of absorption."]}, "run_times": {"this_property": ["The learned potential PET-OMat, relaxations of a supercell with a vacancy (103 atoms, 6 defect positions): 1.8 min on 16 vCPUs (AMD EPYC).", "r²SCAN relaxation in a fixed cell, 15 runs (9 k-points): from 71 s (103 atoms, 7 steps) to 6.7 min (103 atoms, spin-polarised, 9 steps) on 16 vCPUs, summing to 47 min.", "r²SCAN single point, 27 runs: from 38 s (103 atoms, 12 k-points) to 2.7 min (103 atoms, 9 k-points, spin-polarised) on 16 vCPUs, summing to 44 min.", "r²SCAN single point, 2 runs (26 atoms): 19 s (36 k-points) and 24 s (48 k-points) on 4 vCPUs (Intel Xeon).", "Together these used 25 vCPU-hours.", "Its runs, timed or not, include those on the perfect crystal, but not any shared ones behind its element's energy."]}}